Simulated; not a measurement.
{"pair": "B–Rb", "atomic_numbers": [5, 37], "series": ["Short-range repulsion between B and another atom", "Short-range repulsion between Rb and another atom"], "about": "The energy of two neutral atoms as they're pushed together, over that of the separate atoms in the same method. It sets how an ion scatters and slows in plasma etching, sputtering and implantation. Each value is that of the lowest electronic state found with the nuclei at rest. A real collision can be too fast to stay in that state, and can eject electrons, and in a solid the neighbours change the last few eV.", "method": "All-electron calculations in PySCF, spin-unrestricted, with scalar relativity (spin-free X2C), Gaussian nuclei, density fitting and no spin–orbit coupling. The basis is Dyall's uncontracted all-electron triple-zeta one, to which we added even-tempered diffuse functions, and d and f functions in its gaps. It has no counterpoise correction. Of the functionals, r²SCAN is the main one, and only ωB97M-V has a term for dispersion.", "search": "At each distance r²SCAN searched the spins and the numbers of filled σ, π, δ and φ orbitals, in the like double-zeta basis, with real orbitals and the symmetry C2v. It moved one electron at a time, tried the neighbouring distances' configurations and orbitals, and tried opposite spins on the two atoms. The other methods ranked up to twelve of its configurations within 2 eV of its lowest, in that basis. Its own lowest few and each of theirs were then run in the triple-zeta basis, where each method gives its lowest. They all start from r²SCAN's orbitals, so they can miss a state that it puts higher or lacks, as where Hartree–Fock would part the two spins further, or slide into another of the same symmetry. No solution's stability was tested, so one may be a saddle point, and too high. For each free atom, up to eight within 2 eV were run in every method. A d-block atom was also run from every high-spin filling of its s and d orbitals, and of their hybrids. Under about 100 eV, Hartree–Fock then made a like search of its own for the pair, and gives the lower of its two results. MP2 and CCSD(T) weren't run on that search's states.", "correlated_methods": "CCSD(T) is unrestricted MP2 in the triple-zeta basis, plus the difference between CCSD(T) and MP2 in the double-zeta one, without its highest empty orbitals. For the pair it's the lowest over the configurations that are lowest in r²SCAN, ωB97M-V or MP2. A run with an amplitude over 0.6 has broken down, and isn't counted, for the pair or for an atom. CCSD(T) also needs the same Hartree–Fock determinant in both bases. So under 100 eV it isn't given where a jump in the difference between their MP2 correlation energies suggests otherwise, as at about 0.2% of points. MP2 and CCSD(T) correlate the outer 32 of the 42 electrons, and are given only at distances where a gap still lies between those and the rest. In MP2 tests of four heavy pairs that freeze shallow shells, that raised the repulsion by up to 4% at 20 to 110 eV, and by up to 16% at a few eV.", "formulas": "ZBL, Kr–C and Molière aren't calculations of this pair. They're the general screened Coulomb formulas that simulators of sputtering and implantation use, with the last two on Firsov's screening length, as in SDTrimSP's manual (Mutzke et al., report IPP 2019-02).", "numerical_checks": "A sample of 89 pairs was searched again, about twice as widely. Atoms with open d shells are the hardest to search, and there is one such atom in 39 of those pairs, and two in 14. Of the sample's 1845 distances, the second search was over 0.05 eV lower at 5 (at worst by 0.08 eV, for Mg–La at 2.2 Å, or 4% of its energy of 2.11 eV), and the first at 4 (at worst by 0.12 eV, for Br–Zr at 2 Å, or 7.1% of its energy of -1.67 eV). At 24 test geometries of 12 pairs, a much finer grid, exact integrals on the same density, and dropping fewer nearly dependent functions each moved r²SCAN's repulsion by at most 0.004 eV, and at most 0.7%.", "lab_check": "This sort of pair hasn't been checked against measurements, which we have only for pairs of noble gases. Pairs of noble gases missed our check against 26 curves of 14 pairs, which were fitted to the scattering of fast beams between 1954 and 1974, and mostly come from one review (Leonas, Sov. Phys. Usp. 15, 266 (1973)). At the middles of those curves, from 0.4 to 78 eV, r²SCAN's closest approach is off by a mean 5.4% (the mark was 5%, the signed mean is +3.7% and the worst 13%), CCSD(T)'s by 5.4% and the ZBL formula's by 9.7%. In its changes between pairs, of a mean 0.61 Å, r²SCAN is off by 21% (the mark was a third), with the right sign in 219 of the 222 over 0.1 Å.", "free_atoms_in_r²SCAN": {"B": {"spin": 1, "highest_filled_level_eV": -4.58}, "Rb": {"spin": 1, "highest_filled_level_eV": -2.49}}, "energies_eV": [{"distance_Å": 0.125, "r²SCAN": 8775.7, "LDA": 8769.2, "PBE0": 8774.8, "ωB97M-V": 8776.8, "Hartree–Fock": 8780.1, "MP2": 8776.6, "CCSD(T)": 8777.0, "ZBL": 8884.1, "Kr–C": 8901.9, "Molière": 8521.4}, {"distance_Å": 0.15, "r²SCAN": 6332.9, "LDA": 6327.0, "PBE0": 6332.1, "ωB97M-V": 6333.7, "Hartree–Fock": 6336.6, "MP2": 6333.2, "CCSD(T)": 6333.5, "ZBL": 6461.4, "Kr–C": 6475.2, "Molière": 6208.1}, {"distance_Å": 0.2, "r²SCAN": 3650.4, "LDA": 3644.7, "PBE0": 3649.8, "ωB97M-V": 3651.1, "Hartree–Fock": 3653.8, "MP2": 3650.4, "CCSD(T)": 3650.8, "ZBL": 3754.4, "Kr–C": 3784.7, "Molière": 3649.9}, {"distance_Å": 0.25, "r²SCAN": 2345.4, "LDA": 2339.0, "PBE0": 2344.9, "ωB97M-V": 2346.0, "Hartree–Fock": 2350.1, "MP2": 2345.7, "CCSD(T)": 2346.2, "ZBL": 2367.0, "Kr–C": 2411.3, "Molière": 2355.8}, {"distance_Å": 0.3, "r²SCAN": 1617.1, "LDA": 1610.7, "PBE0": 1617.1, "ωB97M-V": 1618.4, "Hartree–Fock": 1624.9, "MP2": 1619.0, "CCSD(T)": 1619.8, "ZBL": 1575.9, "Kr–C": 1624.5, "Molière": 1620.7}, {"distance_Å": 0.35, "r²SCAN": 1137.5, "LDA": 1132.4, "PBE0": 1137.6, "ωB97M-V": 1138.7, "Hartree–Fock": 1144.1, "MP2": 1139.3, "CCSD(T)": 1139.8, "ZBL": 1092.1, "Kr–C": 1138.1, "Molière": 1167.0}, {"distance_Å": 0.4, "r²SCAN": 810.1, "LDA": 806.0, "PBE0": 810.1, "ωB97M-V": 811.0, "Hartree–Fock": 815.1, "MP2": 811.2, "CCSD(T)": 811.6, "ZBL": 780.8, "Kr–C": 821.2, "Molière": 869.0}, {"distance_Å": 0.45, "r²SCAN": 589.2, "LDA": 585.7, "PBE0": 589.3, "ωB97M-V": 590.1, "Hartree–Fock": 593.7, "MP2": 590.1, "CCSD(T)": 590.5, "ZBL": 572.6, "Kr–C": 606.4, "Molière": 663.4}, {"distance_Å": 0.5, "r²SCAN": 438.9, "LDA": 435.7, "PBE0": 439.0, "ωB97M-V": 439.7, "Hartree–Fock": 443.0, "MP2": 439.6, "CCSD(T)": 440.1, "ZBL": 428.8, "Kr–C": 456.4, "Molière": 516.2}, {"distance_Å": 0.6, "r²SCAN": 260.5, "LDA": 257.8, "PBE0": 260.7, "ωB97M-V": 261.4, "Hartree–Fock": 264.4, "MP2": 261.3, "CCSD(T)": 261.8, "ZBL": 252.7, "Kr–C": 270.6, "Molière": 325.4}, {"distance_Å": 0.7, "r²SCAN": 165.2, "LDA": 162.7, "PBE0": 165.3, "ωB97M-V": 165.9, "Hartree–Fock": 168.9, "MP2": 165.8, "CCSD(T)": 166.2, "ZBL": 156.8, "Kr–C": 168.3, "Molière": 212.8}, {"distance_Å": 0.8, "r²SCAN": 107.4, "LDA": 105.1, "PBE0": 107.4, "ωB97M-V": 107.9, "Hartree–Fock": 110.8, "MP2": 107.9, "CCSD(T)": 108.3, "ZBL": 101.1, "Kr–C": 108.7, "Molière": 142.7}, {"distance_Å": 0.9, "r²SCAN": 69.74, "LDA": 67.73, "PBE0": 69.73, "ωB97M-V": 70.14, "Hartree–Fock": 72.83, "MP2": 70.21, "CCSD(T)": 70.66, "ZBL": 67.09, "Kr–C": 72.34, "Molière": 97.35}, {"distance_Å": 1.0, "r²SCAN": 45.13, "LDA": 43.44, "PBE0": 45.14, "ωB97M-V": 45.51, "Hartree–Fock": 47.92, "MP2": 45.61, "CCSD(T)": 46.02, "ZBL": 45.6, "Kr–C": 49.27, "Molière": 67.31}, {"distance_Å": 1.1, "r²SCAN": 29.3, "LDA": 27.89, "PBE0": 29.34, "ωB97M-V": 29.67, "Hartree–Fock": 31.82, "MP2": 29.8, "CCSD(T)": 30.16, "ZBL": 31.6, "Kr–C": 34.19, "Molière": 47.03}, {"distance_Å": 1.2, "r²SCAN": 19.23, "LDA": 18.06, "PBE0": 19.29, "ωB97M-V": 19.6, "Hartree–Fock": 21.52, "MP2": 19.74, "CCSD(T)": 20.06, "ZBL": 22.27, "Kr–C": 24.09, "Molière": 33.14}, {"distance_Å": 1.3, "r²SCAN": 12.81, "LDA": 11.84, "PBE0": 12.91, "ωB97M-V": 13.21, "Hartree–Fock": 14.94, "MP2": 13.35, "CCSD(T)": 13.63, "ZBL": 15.92, "Kr–C": 17.17, "Molière": 23.52}, {"distance_Å": 1.4, "r²SCAN": 8.681, "LDA": 7.875, "PBE0": 8.798, "ωB97M-V": 9.113, "Hartree–Fock": 10.69, "MP2": 9.239, "CCSD(T)": 9.486, "ZBL": 11.54, "Kr–C": 12.36, "Molière": 16.79}, {"distance_Å": 1.5, "r²SCAN": 5.937, "LDA": 5.261, "PBE0": 6.077, "ωB97M-V": 6.405, "Hartree–Fock": 7.853, "MP2": 6.527, "CCSD(T)": 6.742, "ZBL": 8.462, "Kr–C": 8.973, "Molière": 12.05}, {"distance_Å": 1.6, "r²SCAN": 4.04, "LDA": 3.463, "PBE0": 4.194, "ωB97M-V": 4.529, "Hartree–Fock": 5.866, "MP2": 4.659, "CCSD(T)": 4.837, "ZBL": 6.277, "Kr–C": 6.555, "Molière": 8.683}, {"distance_Å": 1.8, "r²SCAN": 1.659, "LDA": 1.215, "PBE0": 1.811, "ωB97M-V": 2.111, "Hartree–Fock": 3.242, "MP2": 2.269, "CCSD(T)": 2.379, "ZBL": 3.561, "Kr–C": 3.553, "Molière": 4.562}, {"distance_Å": 2.0, "r²SCAN": 0.305, "LDA": -0.041, "PBE0": 0.444, "ωB97M-V": 0.669, "Hartree–Fock": 1.615, "MP2": 0.834, "CCSD(T)": 0.908, "ZBL": 2.095, "Kr–C": 1.957, "Molière": 2.427}, {"distance_Å": 2.2, "r²SCAN": -0.462, "LDA": -0.717, "PBE0": -0.325, "ωB97M-V": -0.172, "Hartree–Fock": 0.627, "MP2": -0.015, "CCSD(T)": 0.046, "ZBL": 1.272, "Kr–C": 1.09, "Molière": 1.304}, {"distance_Å": 2.4, "r²SCAN": -0.85, "LDA": -1.019, "PBE0": -0.7, "ωB97M-V": -0.601, "Hartree–Fock": 0.086, "MP2": -0.448, "CCSD(T)": -0.394, "ZBL": 0.793, "Kr–C": 0.613, "Molière": 0.707}], "closest_approach": {"about": "The turning point of a head-on collision with that energy in the centre-of-mass frame, by interpolating each method's energies.", "values": [{"energy_eV": 1, "distance_Å": {"r²SCAN": 1.883, "LDA": 1.827, "PBE0": 1.905, "ωB97M-V": 1.944, "Hartree–Fock": 2.113, "MP2": 1.971, "CCSD(T)": 1.984, "ZBL": 2.3, "Kr–C": 2.23, "Molière": 2.286}, "formulas'_errors_in_%_of_r²SCAN's_distance": {"ZBL": 22.1, "Kr–C": 18.4, "Molière": 21.4}, "of_the_methods_but_Hartree–Fock": {"spread_in_%_of_r²SCAN's_distance": 8.3, "against_ZBL": "all stop the atoms closer together"}}, {"energy_eV": 3, "distance_Å": {"r²SCAN": 1.673, "LDA": 1.632, "PBE0": 1.686, "ωB97M-V": 1.713, "Hartree–Fock": 1.824, "MP2": 1.727, "CCSD(T)": 1.739, "ZBL": 1.863, "Kr–C": 1.856, "Molière": 1.932}, "formulas'_errors_in_%_of_r²SCAN's_distance": {"ZBL": 11.4, "Kr–C": 11.0, "Molière": 15.5}, "of_the_methods_but_Hartree–Fock": {"spread_in_%_of_r²SCAN's_distance": 6.4, "against_ZBL": "all stop the atoms closer together"}}, {"energy_eV": 10, "distance_Å": {"r²SCAN": 1.363, "LDA": 1.341, "PBE0": 1.366, "ωB97M-V": 1.374, "Hartree–Fock": 1.421, "MP2": 1.378, "CCSD(T)": 1.385, "ZBL": 1.446, "Kr–C": 1.466, "Molière": 1.557}, "formulas'_errors_in_%_of_r²SCAN's_distance": {"ZBL": 6.0, "Kr–C": 7.5, "Molière": 14.2}, "of_the_methods_but_Hartree–Fock": {"spread_in_%_of_r²SCAN's_distance": 3.2, "against_ZBL": "all stop the atoms closer together"}}, {"energy_eV": 30, "distance_Å": {"r²SCAN": 1.094, "LDA": 1.083, "PBE0": 1.095, "ωB97M-V": 1.097, "Hartree–Fock": 1.115, "MP2": 1.098, "CCSD(T)": 1.101, "ZBL": 1.115, "Kr–C": 1.137, "Molière": 1.229}, "formulas'_errors_in_%_of_r²SCAN's_distance": {"ZBL": 1.8, "Kr–C": 3.9, "Molière": 12.3}, "of_the_methods_but_Hartree–Fock": {"spread_in_%_of_r²SCAN's_distance": 1.6, "against_ZBL": "all stop the atoms closer together"}}, {"energy_eV": 100, "distance_Å": {"r²SCAN": 0.817, "LDA": 0.811, "PBE0": 0.817, "ωB97M-V": 0.818, "Hartree–Fock": 0.824, "MP2": 0.818, "CCSD(T)": 0.819, "ZBL": 0.802, "Kr–C": 0.82, "Molière": 0.893}, "formulas'_errors_in_%_of_r²SCAN's_distance": {"ZBL": -1.7, "Kr–C": 0.4, "Molière": 9.3}, "of_the_methods_but_Hartree–Fock": {"spread_in_%_of_r²SCAN's_distance": 0.9, "against_ZBL": "all stop the atoms farther apart"}}, {"energy_eV": 300, "distance_Å": {"r²SCAN": 0.571, "LDA": 0.57, "PBE0": 0.572, "ωB97M-V": 0.572, "Hartree–Fock": 0.574, "MP2": 0.572, "CCSD(T)": 0.572, "ZBL": 0.566, "Kr–C": 0.579, "Molière": 0.619}, "formulas'_errors_in_%_of_r²SCAN's_distance": {"ZBL": -0.9, "Kr–C": 1.4, "Molière": 8.2}, "of_the_methods_but_Hartree–Fock": {"spread_in_%_of_r²SCAN's_distance": 0.5, "against_ZBL": "all stop the atoms farther apart"}}, {"energy_eV": 1000, "distance_Å": {"r²SCAN": 0.3687, "LDA": 0.368, "PBE0": 0.3687, "ωB97M-V": 0.3689, "Hartree–Fock": 0.3696, "MP2": 0.3689, "CCSD(T)": 0.369, "ZBL": 0.3627, "Kr–C": 0.3694, "Molière": 0.3756}, "formulas'_errors_in_%_of_r²SCAN's_distance": {"ZBL": -1.6, "Kr–C": 0.2, "Molière": 1.9}, "of_the_methods_but_Hartree–Fock": {"spread_in_%_of_r²SCAN's_distance": 0.3, "against_ZBL": "all stop the atoms farther apart"}}, {"energy_eV": 3000, "distance_Å": {"r²SCAN": 0.221, "LDA": 0.2208, "PBE0": 0.221, "ωB97M-V": 0.221, "Hartree–Fock": 0.2211, "MP2": 0.221, "CCSD(T)": 0.221, "ZBL": 0.2234, "Kr–C": 0.2248, "Molière": 0.2213}, "formulas'_errors_in_%_of_r²SCAN's_distance": {"ZBL": 1.1, "Kr–C": 1.7, "Molière": 0.1}, "of_the_methods_but_Hartree–Fock": {"spread_in_%_of_r²SCAN's_distance": 0.1, "against_ZBL": "all stop the atoms closer together"}}]}, "momentum_transfer_cross_section": {"about": "The classical scattering integral of 1 − cos θ over the impact area, at that energy in the centre-of-mass frame, by our own quadrature. A calculated curve counts only where it's positive, so the pair's attraction is left out. The nuclear stopping is the energy that the moving atom loses to one at rest, integrated over the impact area, and so is that area times half its loss in a head-on collision. It's for the elements' mean masses, and leaves out electronic stopping.", "values": [{"energy_eV": 100, "area_Å²": {"r²SCAN": 2.55, "LDA": 2.52, "PBE0": 2.55, "ωB97M-V": 2.56, "Hartree–Fock": 2.6, "MP2": 2.56, "CCSD(T)": 2.57, "ZBL": 2.51, "Kr–C": 2.62, "Molière": 3.1}, "formulas'_errors_in_%_of_r²SCAN's_area": {"ZBL": -1.9, "Kr–C": 2.6, "Molière": 21.6}, "nuclear_stopping": {"B on Rb": {"energy_in_the_laboratory_eV": 113, "eV_Å²": {"r²SCAN": 57.3, "ZBL": 56.3}}, "Rb on B": {"energy_in_the_laboratory_eV": 891, "eV_Å²": {"r²SCAN": 453.0, "ZBL": 445.0}}}}, {"energy_eV": 300, "area_Å²": {"r²SCAN": 1.35, "LDA": 1.34, "PBE0": 1.35, "ωB97M-V": 1.35, "Hartree–Fock": 1.36, "MP2": 1.35, "CCSD(T)": 1.35, "ZBL": 1.3, "Kr–C": 1.36, "Molière": 1.59}, "formulas'_errors_in_%_of_r²SCAN's_area": {"ZBL": -3.4, "Kr–C": 1.1, "Molière": 18.3}, "nuclear_stopping": {"B on Rb": {"energy_in_the_laboratory_eV": 338, "eV_Å²": {"r²SCAN": 90.8, "ZBL": 87.7}}, "Rb on B": {"energy_in_the_laboratory_eV": 2672, "eV_Å²": {"r²SCAN": 718.0, "ZBL": 694.0}}}}, {"energy_eV": 1000, "area_Å²": {"r²SCAN": 0.582, "LDA": 0.579, "PBE0": 0.582, "ωB97M-V": 0.582, "Hartree–Fock": 0.585, "MP2": 0.582, "CCSD(T)": 0.583, "ZBL": 0.567, "Kr–C": 0.591, "Molière": 0.642}, "formulas'_errors_in_%_of_r²SCAN's_area": {"ZBL": -2.6, "Kr–C": 1.6, "Molière": 10.3}, "nuclear_stopping": {"B on Rb": {"energy_in_the_laboratory_eV": 1126, "eV_Å²": {"r²SCAN": 131.0, "ZBL": 127.0}}, "Rb on B": {"energy_in_the_laboratory_eV": 8906, "eV_Å²": {"r²SCAN": 1030.0, "ZBL": 1010.0}}}}, {"energy_eV": 3000, "area_Å²": {"r²SCAN": 0.236, "LDA": 0.235, "PBE0": 0.236, "ωB97M-V": 0.236, "Hartree–Fock": 0.236, "MP2": 0.236, "CCSD(T)": 0.236, "ZBL": 0.233, "Kr–C": 0.239, "Molière": 0.24}, "formulas'_errors_in_%_of_r²SCAN's_area": {"ZBL": -1.1, "Kr–C": 1.4, "Molière": 1.7}, "nuclear_stopping": {"B on Rb": {"energy_in_the_laboratory_eV": 3379, "eV_Å²": {"r²SCAN": 159.0, "ZBL": 157.0}}, "Rb on B": {"energy_in_the_laboratory_eV": 26719, "eV_Å²": {"r²SCAN": 1260.0, "ZBL": 1240.0}}}}]}, "electronic_states": {"about": "In r²SCAN. The screening is the energy as a share of the bare nuclei's repulsion. The spin is the excess of electrons with one spin over those with the other, or 2S. Where S² is well over S(S + 1), the determinant mixes several spin states, and its spin needn't be the true ground state's. Other methods' spins are given where their lowest configuration's differs. A dipole is positive if the second atom's end is. The next configuration's energy is over the lowest's, and is given only where one that was run lies within 1 eV. It has to differ in its numbers of σ, π, δ or φ electrons, or of doubly filled orbitals.", "values": [{"distance_Å": 0.125, "screening": 0.412, "electrons": "19 σ, 18 π, 5 δ", "spin": 4, "S²": 6.0, "highest_filled_level_eV": -3.72, "dipole_D": 0.72, "spin_in_other_methods": {"LDA": 2, "ωB97M-V": 2, "MP2": 2, "CCSD(T)": 2}, "next_configuration_eV": 0.38, "starts_tried": 16}, {"distance_Å": 0.15, "screening": 0.357, "electrons": "19 σ, 18 π, 5 δ", "spin": 4, "S²": 6.0, "highest_filled_level_eV": -3.7, "dipole_D": 0.59, "spin_in_other_methods": {"LDA": 2, "ωB97M-V": 2, "MP2": 2, "CCSD(T)": 2}, "next_configuration_eV": 0.28, "starts_tried": 24}, {"distance_Å": 0.2, "screening": 0.274, "electrons": "19 σ, 18 π, 5 δ", "spin": 4, "S²": 6.0, "highest_filled_level_eV": -3.75, "dipole_D": 0.49, "spin_in_other_methods": {"LDA": 0, "ωB97M-V": 0, "MP2": 0, "CCSD(T)": 0}, "next_configuration_eV": 0.28, "starts_tried": 21}, {"distance_Å": 0.25, "screening": 0.22, "electrons": "19 σ, 18 π, 5 δ", "spin": 4, "S²": 6.0, "highest_filled_level_eV": -3.79, "dipole_D": 0.52, "spin_in_other_methods": {"LDA": 0, "PBE0": 0, "ωB97M-V": 0, "MP2": 0, "CCSD(T)": 0}, "next_configuration_eV": 0.2, "starts_tried": 23}, {"distance_Å": 0.3, "screening": 0.182, "electrons": "19 σ, 19 π, 4 δ", "spin": 2, "S²": 2.01, "highest_filled_level_eV": -3.43, "dipole_D": -0.37, "spin_in_other_methods": {"LDA": 0, "ωB97M-V": 0, "Hartree–Fock": 4, "MP2": 0}, "next_configuration_eV": 0.15, "starts_tried": 20}, {"distance_Å": 0.35, "screening": 0.149, "electrons": "19 σ, 19 π, 4 δ", "spin": 2, "S²": 2.0, "highest_filled_level_eV": -3.04, "dipole_D": -0.93, "next_configuration_eV": 0.51, "starts_tried": 19}, {"distance_Å": 0.4, "screening": 0.122, "electrons": "19 σ, 19 π, 4 δ", "spin": 2, "S²": 2.0, "highest_filled_level_eV": -3.03, "dipole_D": -0.94, "next_configuration_eV": 0.53, "starts_tried": 19}, {"distance_Å": 0.45, "screening": 0.0995, "electrons": "19 σ, 19 π, 4 δ", "spin": 2, "S²": 2.0, "highest_filled_level_eV": -3.05, "dipole_D": -0.95, "next_configuration_eV": 0.46, "starts_tried": 19}, {"distance_Å": 0.5, "screening": 0.0824, "electrons": "19 σ, 19 π, 4 δ", "spin": 2, "S²": 2.01, "highest_filled_level_eV": -3.04, "dipole_D": -0.96, "next_configuration_eV": 0.5, "starts_tried": 17}, {"distance_Å": 0.6, "screening": 0.0587, "electrons": "19 σ, 19 π, 4 δ", "spin": 2, "S²": 2.01, "highest_filled_level_eV": -2.86, "dipole_D": -0.99, "next_configuration_eV": 0.39, "starts_tried": 18}, {"distance_Å": 0.7, "screening": 0.0434, "electrons": "20 σ, 18 π, 4 δ", "spin": 2, "S²": 2.01, "highest_filled_level_eV": -3.82, "dipole_D": 2.25, "next_configuration_eV": 0.64, "starts_tried": 14}, {"distance_Å": 0.8, "screening": 0.0322, "electrons": "20 σ, 18 π, 4 δ", "spin": 2, "S²": 2.01, "highest_filled_level_eV": -4.31, "dipole_D": 3.18, "starts_tried": 12}, {"distance_Å": 0.9, "screening": 0.0236, "electrons": "20 σ, 18 π, 4 δ", "spin": 2, "S²": 2.01, "highest_filled_level_eV": -4.43, "dipole_D": 3.95, "starts_tried": 12}, {"distance_Å": 1.0, "screening": 0.0169, "electrons": "20 σ, 18 π, 4 δ", "spin": 2, "S²": 2.02, "highest_filled_level_eV": -4.32, "dipole_D": 4.67, "starts_tried": 13}, {"distance_Å": 1.1, "screening": 0.0121, "electrons": "20 σ, 18 π, 4 δ", "spin": 2, "S²": 2.02, "highest_filled_level_eV": -4.14, "dipole_D": 5.37, "starts_tried": 14}, {"distance_Å": 1.2, "screening": 0.00866, "electrons": "20 σ, 18 π, 4 δ", "spin": 2, "S²": 2.02, "highest_filled_level_eV": -3.98, "dipole_D": 5.98, "starts_tried": 15}, {"distance_Å": 1.3, "screening": 0.00625, "electrons": "20 σ, 18 π, 4 δ", "spin": 2, "S²": 2.03, "highest_filled_level_eV": -3.87, "dipole_D": 6.48, "starts_tried": 15}, {"distance_Å": 1.4, "screening": 0.00456, "electrons": "20 σ, 18 π, 4 δ", "spin": 2, "S²": 2.03, "highest_filled_level_eV": -3.86, "dipole_D": 6.8, "starts_tried": 15}, {"distance_Å": 1.5, "screening": 0.00334, "electrons": "20 σ, 18 π, 4 δ", "spin": 2, "S²": 2.03, "highest_filled_level_eV": -3.96, "dipole_D": 6.95, "starts_tried": 16}, {"distance_Å": 1.6, "screening": 0.00243, "electrons": "20 σ, 18 π, 4 δ", "spin": 2, "S²": 2.03, "highest_filled_level_eV": -3.76, "dipole_D": 6.99, "starts_tried": 14}, {"distance_Å": 1.8, "screening": 0.00112, "electrons": "20 σ, 18 π, 4 δ", "spin": 2, "S²": 2.04, "highest_filled_level_eV": -3.37, "dipole_D": 7.02, "starts_tried": 13}, {"distance_Å": 2.0, "screening": 0.000229, "electrons": "20 σ, 18 π, 4 δ", "spin": 2, "S²": 2.02, "highest_filled_level_eV": -3.08, "dipole_D": 7.18, "starts_tried": 12}, {"distance_Å": 2.2, "screening": -0.000381, "electrons": "20 σ, 18 π, 4 δ", "spin": 2, "S²": 2.01, "highest_filled_level_eV": -2.86, "dipole_D": 7.57, "next_configuration_eV": 0.78, "starts_tried": 12}, {"distance_Å": 2.4, "screening": -0.000766, "electrons": "20 σ, 18 π, 4 δ", "spin": 2, "S²": 2.01, "highest_filled_level_eV": -2.67, "dipole_D": 8.17, "next_configuration_eV": 0.37, "starts_tried": 12}]}, "convergence_with_the_basis": [{"distance_Å": 0.2, "r²SCAN_eV": {"double_zeta": 3661.7, "triple_zeta": 3650.4, "quadruple_zeta": 3649.0}, "triple_over_quadruple_in_%": 0.0}, {"distance_Å": 0.6, "r²SCAN_eV": {"double_zeta": 261.9, "triple_zeta": 260.5, "quadruple_zeta": 260.3}, "triple_over_quadruple_in_%": 0.1}, {"distance_Å": 1.1, "r²SCAN_eV": {"double_zeta": 29.81, "triple_zeta": 29.3, "quadruple_zeta": 29.24}, "triple_over_quadruple_in_%": 0.2}, {"distance_Å": 1.6, "r²SCAN_eV": {"double_zeta": 4.179, "triple_zeta": 4.04, "quadruple_zeta": 4.024}, "triple_over_quadruple_in_%": 0.4}], "against_VASP": {"about": "How close VASP's PAW files can come. These are other runs than those above: r²SCAN without spin and with Fermi smearing of 0.3 eV, for the pair and its atoms, so that both codes treat spin and occupations alike. The values are free energies. VASP had its PBE-made files, a cubic box of 11 Å and the stated cutoff. Its error is against PySCF with all electrons, and includes those of its frozen cores, its overlapping spheres, its cutoff and its box, and that of PySCF's basis. The box's reached 3.5% in tests with Cs, at 3 eV. VASP's error is given as a percentage only where the all-electron repulsion is over 3 eV. A null is a run that didn't converge or finish, as VASP's may not where its spheres overlap far.", "values": [{"distance_Å": 0.6, "all_electrons_eV": 260.8, "VASP_eV": {"B and Rb_pv at 400 eV": 184.6, "B and Rb_sv at 400 eV": 210.6, "B_h_GW and Rb_sv_GW at 900 eV": null}, "error_in_%": {"B and Rb_pv at 400 eV": -29.2, "B and Rb_sv at 400 eV": -19.2}}, {"distance_Å": 0.7, "all_electrons_eV": 165.7, "VASP_eV": {"B and Rb_pv at 400 eV": 125.9, "B and Rb_sv at 400 eV": 139.3, "B_h_GW and Rb_sv_GW at 900 eV": 139.2}, "error_in_%": {"B and Rb_pv at 400 eV": -24.0, "B and Rb_sv at 400 eV": -16.0, "B_h_GW and Rb_sv_GW at 900 eV": -16.0}}, {"distance_Å": 0.8, "all_electrons_eV": 108.0, "VASP_eV": {"B and Rb_pv at 400 eV": 86.39, "B and Rb_sv at 400 eV": 94.86, "B_h_GW and Rb_sv_GW at 900 eV": 106.8}, "error_in_%": {"B and Rb_pv at 400 eV": -20.0, "B and Rb_sv at 400 eV": -12.1, "B_h_GW and Rb_sv_GW at 900 eV": -1.0}}, {"distance_Å": 0.9, "all_electrons_eV": 70.32, "VASP_eV": {"B and Rb_pv at 400 eV": 59.44, "B and Rb_sv at 400 eV": 65.55, "B_h_GW and Rb_sv_GW at 900 eV": 70.54}, "error_in_%": {"B and Rb_pv at 400 eV": -15.5, "B and Rb_sv at 400 eV": -6.8, "B_h_GW and Rb_sv_GW at 900 eV": 0.3}}, {"distance_Å": 1.0, "all_electrons_eV": 45.73, "VASP_eV": {"B and Rb_pv at 400 eV": 41.0, "B and Rb_sv at 400 eV": 44.83, "B_h_GW and Rb_sv_GW at 900 eV": 46.08}, "error_in_%": {"B and Rb_pv at 400 eV": -10.3, "B and Rb_sv at 400 eV": -2.0, "B_h_GW and Rb_sv_GW at 900 eV": 0.8}}, {"distance_Å": 1.1, "all_electrons_eV": 29.91, "VASP_eV": {"B and Rb_pv at 400 eV": 28.43, "B and Rb_sv at 400 eV": 30.31, "B_h_GW and Rb_sv_GW at 900 eV": 30.24}, "error_in_%": {"B and Rb_pv at 400 eV": -5.0, "B and Rb_sv at 400 eV": 1.3, "B_h_GW and Rb_sv_GW at 900 eV": 1.1}}, {"distance_Å": 1.2, "all_electrons_eV": 19.85, "VASP_eV": {"B and Rb_pv at 400 eV": 19.92, "B and Rb_sv at 400 eV": 20.49, "B_h_GW and Rb_sv_GW at 900 eV": 20.09}, "error_in_%": {"B and Rb_pv at 400 eV": 0.4, "B and Rb_sv at 400 eV": 3.2, "B_h_GW and Rb_sv_GW at 900 eV": 1.2}}, {"distance_Å": 1.3, "all_electrons_eV": 13.46, "VASP_eV": {"B and Rb_pv at 400 eV": 14.18, "B and Rb_sv at 400 eV": 14.02, "B_h_GW and Rb_sv_GW at 900 eV": 13.61}, "error_in_%": {"B and Rb_pv at 400 eV": 5.4, "B and Rb_sv at 400 eV": 4.2, "B_h_GW and Rb_sv_GW at 900 eV": 1.1}}, {"distance_Å": 1.4, "all_electrons_eV": 9.33, "VASP_eV": {"B and Rb_pv at 400 eV": 10.24, "B and Rb_sv at 400 eV": 9.748, "B_h_GW and Rb_sv_GW at 900 eV": 9.433}, "error_in_%": {"B and Rb_pv at 400 eV": 9.7, "B and Rb_sv at 400 eV": 4.5, "B_h_GW and Rb_sv_GW at 900 eV": 1.1}}, {"distance_Å": 1.5, "all_electrons_eV": 6.582, "VASP_eV": {"B and Rb_pv at 400 eV": 7.452, "B and Rb_sv at 400 eV": 6.883, "B_h_GW and Rb_sv_GW at 900 eV": 6.666}, "error_in_%": {"B and Rb_pv at 400 eV": 13.2, "B and Rb_sv at 400 eV": 4.6, "B_h_GW and Rb_sv_GW at 900 eV": 1.3}}, {"distance_Å": 1.6, "all_electrons_eV": 4.672, "VASP_eV": {"B and Rb_pv at 400 eV": 5.424, "B and Rb_sv at 400 eV": 4.894, "B_h_GW and Rb_sv_GW at 900 eV": 4.75}, "error_in_%": {"B and Rb_pv at 400 eV": 16.1, "B and Rb_sv at 400 eV": 4.7, "B_h_GW and Rb_sv_GW at 900 eV": 1.7}}, {"distance_Å": 1.8, "all_electrons_eV": 2.257, "VASP_eV": {"B and Rb_pv at 400 eV": 2.764, "B and Rb_sv at 400 eV": 2.399, "B_h_GW and Rb_sv_GW at 900 eV": 2.335}}]}, "run_times": ["a free atom's levels in PySCF, in r²SCAN and then Hartree–Fock, to choose its frozen core, 2 runs (1 atoms): 2 to 5 s each on 16 vCPUs (AMD EPYC).", "all-electron runs of a free atom in PySCF: a search of its configurations in r²SCAN, and then LDA, PBE0, ωB97M-V, Hartree–Fock, MP2 and CCSD(T), 2 runs (1 atoms): 6 to 52 s each on 16 vCPUs (AMD EPYC).", "all-electron runs of the pair at each distance in PySCF: a search of its configurations in r²SCAN, and then LDA, PBE0, ωB97M-V, Hartree–Fock, MP2 and CCSD(T) (2 atoms): 3,189 s on 16 vCPUs (AMD EPYC).", "a search of the pair's configurations, in all-electron Hartree–Fock in PySCF (2 atoms): 340 s on 16 vCPUs (AMD EPYC).", "all-electron r²SCAN single points without spin in PySCF, of the pair and its atoms (2 atoms): 56 s on 16 vCPUs (AMD EPYC)."]}